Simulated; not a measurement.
{"formula": "LaI3", "space_group": "Cmcm", "property": "electronic permittivity and Born charges", "method": {"name": "HSE06 perturbation theory, with the ions held, on the structure from r²SCAN+rVV10", "program": "dft", "known_error": "In our tests of HSE06 on 19 crystals without moments, the electronic permittivity was typically 2% from the measured one, and at worst 35% too low."}, "notes": ["Those differ slightly, which adds to the error of any difference between the runs, and can by itself fail a check.", "The indices and the reflectance, at normal incidence, hold well below the gap and above the vibrations, and the polarisability is by Clausius and Mossotti's relation. A single permittivity is a mean over directions, and the single index and the reflectance follow from the mean electronic permittivity. The principal indices are listed lowest first, and the birefringence is their spread.", "Tensors have x along a and y in the plane of a and b, and a Born tensor is that of the atom at its site's listed position, with a row for each direction of the field. An element's sites are numbered in the structure's order.", "The structure's stability wasn't tested in HSE06.", "The values leave out spin–orbit coupling.", "The remaining notes are on the crystal's structure and ground state.", "The gap of a halide in r²SCAN+rVV10 is typically 25 to 35% too narrow, by our tests.", "With spin–orbit coupling a gap in r²SCAN+rVV10 is usually too narrow, so it needn't be nearer the real one than the gap without."], "caution": "Some of these results are doubtful; see the notes after them.", "structure": {"cell": {"a": 4.43, "b": 14.004, "c": 10.072}, "sites": [["La", "4c", 0, 0.243, 0.25], ["I", "4c", 0, 0.5789, 0.25], ["I", "8f", 0, 0.144, 0.5645]], "relaxed_in": "r²SCAN+rVV10", "starting_structure": "a calculated one from the Materials Project"}, "values": {"electronic_permittivity": 4.86, "refractive_index": 2.21, "principal_refractive_indices": [2.06, 2.27, 2.28], "birefringence": 0.219, "reflectance_below_the_gap": 0.141, "electronic_polarisability_Å3_per_formula_unit": 21.0, "electronic_permittivity_tensor": [[5.15, 0, 0], [0, 4.24, 0], [0, 0, 5.2]], "born_charges_e": [{"site": "La", "mean": 3.73, "tensor": [[4.63, 0, 0], [0, 2.58, 0], [0, 0, 3.98]]}, {"site": "I1", "mean": -1.24, "tensor": [[-1.86, 0, 0], [0, -1.28, 0], [0, 0, -0.59]]}, {"site": "I2", "mean": -1.24, "tensor": [[-1.39, 0, 0], [0, -0.65, -0.14], [0, -0.12, -1.69]]}]}, "ground_state": {"method": "r²SCAN+rVV10", "program": "dft", "energy_above_hull_meV_per_atom": 0, "magnetic_order": "none"}, "notes_on_the_results": {"notes": ["The field's k-mesh was a little too coarse. So HSE06's response is corrected by two thirds of the change that r²SCAN shows from that mesh to a converged one, since HSE06's electronic permittivity changed by about that share in our tests. Uncorrected, the mean electronic permittivity is 4.81.", "Light that passes straight through the layers has indices of 2.270 and 2.280, which differ by 0.010."]}, "run_times": {"this_property": ["HSE06 single point (8 atoms, 16 k-points): 15 s on 16 vCPUs (AMD EPYC).", "HSE06 DFPT permittivity and Born charges with their ground state (8 atoms, 16 k-points): 21 min on 16 vCPUs (AMD EPYC).", "r²SCAN DFPT permittivity and Born charges with their ground state (8 atoms, 16 k-points): 2.2 min on 4 vCPUs (AMD EPYC).", "r²SCAN DFPT permittivity and Born charges with their ground state (8 atoms, 48 k-points, further k-points of its own for the field's response): 17 s on 16 vCPUs (AMD EPYC).", "Together these used 5.9 vCPU-hours."]}}